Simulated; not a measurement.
{"formula": "Ca2Ni3PdP4", "space_group": "P-4m2", "property": "Bader charges", "method": {"name": "r²SCAN, with Bader's analysis of the density", "program": "our DFT code", "known_error": "In our tests on over 100 crystals, our DFT code's and VASP's mean charges of an element differed by 0.01 e in the median, and by about 0.3 e at most, in perchlorates, where our DFT code's match a calculation with all the electrons."}, "notes": ["Sites are numbered by element in the order of the structure's list, and are given only where an element's atoms differ by 0.05 e or more.", "A Bader charge is not an oxidation state: in a salt it's usually smaller, and in an alloy it also counts how the atoms share the space.", "Our own script averages the atoms' charges, and gives any maximum of the density on a bond between two like atoms of a non-metal or metalloid to those atoms.", "Electrons between the atoms, as in an electride, count as an atom's unless the density has a maximum there."], "values": {"mean_charges_e": {"Ca": 1.4, "Ni": -0.01, "Pd": -0.31, "P": -0.61}, "charges_of_unlike_sites_e": {"Ni1": 0.11, "Ni2": -0.07, "P1": -0.51, "P2": -0.5, "P3": -0.72}, "mean_basin_volumes_Å3": {"Ca": 12.2, "Ni": 12.5, "Pd": 17.2, "P": 17.7}}, "structure": {"cell": {"a": 4.01, "c": 9.306}, "sites": [["Ca", "2g", 0, 0.5, 0.2582], ["Ni", "1a", 0, 0, 0], ["Ni", "2g", 0, 0.5, 0.6137], ["Pd", "1b", 0.5, 0.5, 0], ["P", "1c", 0.5, 0.5, 0.5], ["P", "1d", 0, 0, 0.5], ["P", "2g", 0, 0.5, 0.8565]], "relaxed_in": "r²SCAN", "starting_structure": "a calculated one from the Alexandria database"}, "ground_state": {"method": "r²SCAN", "program": "our DFT code", "energy_above_hull_meV_per_atom": 56, "magnetic_order": "none"}, "run_times": {"this_property": ["Our DFT code, r²SCAN single point with Bader charges (10 atoms, 576 k-points): 47 s on 4 vCPUs (AMD EPYC)."]}}